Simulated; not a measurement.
{"formula": "Mg5CrRh6", "space_group": "Immm", "property": "relaxed structure and formation energy", "method": {"name": "r²SCAN", "program": "dft", "known_error": "On magnetic metals in our tests, it missed measured formation enthalpies by 0.08 eV per atom and volumes by 2% on average. Its competing phases and elements may have used any of our builds. Put on one zero, their energies agreed within 0.13 meV per atom in nine of ten, but about one magnetic run in fifty ended in another state."}, "notes": ["A learned potential took the relaxation's first steps, and DFT finished it. No distortion of lower symmetry was looked for, except any that an order of spins or orbitals brings, so the crystal may be unstable against one.", "The hull is built from a list of measured and predicted phases of these elements, in the same method. Most of those were relaxed by a learned potential and then loosely by DFT, which in a few left the potential's cell as it was.", "In our tests the cohesive energies of 22 transition metals missed by 0.4 eV per atom on average, and a compound carries its elements' errors in proportion.", "The states at the Fermi level are averaged over about 0.1 eV.", "A label such as Mg1 counts that element's sites, in the structure's order.", "The formation energy is relative to hcp Mg, antiferromagnetic bcc Cr and fcc Rh.", "Our list of phases has no other structure of this formula, so none was compared.", "r²SCAN puts the magnetic metals Cr, Fe and Co too low in energy beside many of their compounds, so one that has been made can seem unstable, most of all where that element is among its competing phases. In our tests, the formation energies of CoSb, Co₂P, Zr₂Co, HfCo₂, FeGe, FeSi and Cr₃Si lay about 0.1 to 0.2 eV per atom above measured ones, but those of Pt's alloys with Cr or Fe (CrPt₃, FePt, FePt₃ and Fe₃Pt) lay about as far below.", "r²SCAN can give a metal moments that are too large, or that the real one lacks, and can choose the wrong order."], "values": {"formation_energy_eV_per_atom": -0.429, "energy_above_hull_meV_per_atom": 5, "cohesive_energy_eV_per_atom": 4.15, "band_gap_eV": 0.0, "states_at_fermi_level_per_eV_per_atom": 0.48, "unenhanced_sommerfeld_coefficient_mJ_per_K2_per_mol_of_atoms": 1.13, "density_g_per_cm3": 7.56, "volume_Å3_per_atom": 14.48, "magnetic_order": "antiferromagnetic", "kind_of_order_is_decided_in_this_method": true, "net_moment_μB_per_formula_unit": 0.0, "dimensions_of_bonding": 3, "is_polar": false, "nearest_neighbours_Å": {"Cr–Rh": 2.6, "Mg–Rh": 2.64}, "neighbours": {"Mg1": "8 Rh (4 at 2.64 and 4 at 2.69 Å), 4 Mg at 3.06 Å and 2 Cr at 3.08 Å", "Mg2": "8 Rh (4 at 2.64, 2 at 2.65 and 2 at 2.70 Å), 4 Mg (2 at 3.05 and 2 at 3.08 Å) and 2 Cr at 3.08 Å", "Mg3": "8 Rh (4 at 2.68 and 4 at 2.69 Å) and 6 Mg (2 at 3.05, 2 at 3.06 and 2 at 3.08 Å)", "Cr": "8 Rh (4 at 2.60 and 4 at 2.63 Å) and 6 Mg at 3.08 Å", "Rh1": "2 Cr at 2.63 Å, 6 Mg (2 at 2.65 and 4 at 2.69 Å) and 5 Rh (1 at 2.97 and 4 at 3.03 Å)", "Rh2": "1 Cr at 2.60 Å, 7 Mg at 2.64 to 2.70 Å and 6 Rh (1 at 3.02, 2 at 3.03 and 3 at 3.14 Å)"}, "lowest_mixture_of_other_formulas": [{"formula": "Mg3CrRh4", "space_group": "P4/mmm", "share_of_atoms": 0.667, "formation_energy_eV_per_atom": -0.418, "structure_is_from": "our own calculations"}, {"formula": "MgRh", "space_group": "Pm-3m", "share_of_atoms": 0.333, "formation_energy_eV_per_atom": -0.467, "structure_is_from": "the Materials Project"}], "energy_above_that_mixture_meV_per_atom": 5}, "structure": {"cell": {"a": 4.335, "b": 6.16, "c": 13.016}, "sites": [["Mg", "2a", 0, 0, 0], ["Mg", "4i", 0, 0, 0.3317], ["Mg", "4j", 0.5, 0, 0.1664], ["Cr", "2d", 0.5, 0, 0.5], ["Rh", "4h", 0, 0.2411, 0.5], ["Rh", "8l", 0, 0.2548, 0.1627]], "relaxed_in": "r²SCAN", "before_relaxation": {"source": "a guess, made by putting other elements into another crystal's structure, and relaxing or resizing it with learned potentials", "space_group": "Immm", "cell": {"a": 4.334, "b": 6.176, "c": 12.975}, "sites": [["Mg", "2a", 0, 0, 0], ["Mg", "4i", 0, 0, 0.33], ["Mg", "4j", 0.5, 0, 0.1662], ["Cr", "2d", 0.5, 0, 0.5], ["Rh", "4h", 0, 0.2373, 0.5], ["Rh", "8l", 0, 0.2565, 0.1617]]}}, "notes_on_the_results": {"notes": ["The relaxed crystal is itself among the listed phases, one built by analogy with a form of Mg₅Rh₆P."]}, "run_times": {"relaxation_and_ground_state": ["The learned potential PET-OMat, first guess at the structure, which DFT may not use (12 atoms): 8 s on 4 vCPUs (AMD EPYC).", "r²SCAN single point, 3 runs (12 atoms): from 9 s (243 k-points, light settings) to 16 s (243 k-points, spin-polarised, light settings) on 4 vCPUs (AMD EPYC), summing to 36 s.", "r²SCAN single point, 11 runs (spin-polarised): from 9 s (12 atoms, 480 k-points, light settings) to 53 s (24 atoms, 288 k-points) on 16 vCPUs (AMD EPYC), summing to 4.0 min.", "r²SCAN relaxation, 4 runs (spin-polarised): from 19 s (12 atoms, 240 k-points, 5 steps) to 66 s (24 atoms, 288 k-points, 4 steps) on 16 vCPUs (AMD EPYC), summing to 2.2 min.", "r²SCAN single point with band energies (24 atoms, 288 k-points, bands at 199 k-points, spin-polarised): 92 s on 16 vCPUs (AMD EPYC).", "Together these used 2.1 vCPU-hours."]}}